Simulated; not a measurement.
{"formula": "C7H5AlCl2O2", "space_group": "P-1", "property": "band gap", "method": {"name": "HSE06, without phonons or spin–orbit coupling, but for the values that name the coupling", "program": "dft", "known_error": "In our tests on crystals of molecules or rare-gas atoms, HSE06's gap was 2 to 4.6 eV narrower than our G₀W₀'s and 3.8 narrower than one measured band gap, though 0.3 above one edge of absorption."}, "notes": ["HSE06's band edges were sought on its k-mesh, at points where the ground state's bands lie at or near their edges, and where its own levels pointed to a narrower gap. So a place that symmetry doesn't fix is usually taken from those bands, and is only rough.", "Coordinates of k are in the reciprocal axes of the conventional cell."], "values": {"band_gap_eV": 4.09, "gap_type": "indirect", "valence_top_at": "near k = (0.23, −0.01, 0.12)", "conduction_bottom_at": "zone-boundary point k = (0, 0.5, 0)", "least_direct_gap_eV": 4.13, "least_direct_gap_at": "near k = (−0.17, 0.22, 0.22)", "band_gap_with_spin_orbit_eV": 4.09}, "structure": {"cell": {"a": 7.18, "b": 8.484, "c": 8.622, "alpha": 111.07, "beta": 111.26, "gamma": 96.46}, "sites": [["Al", "2i", 0.048, 0.2712, 0.1293], ["H", "2i", 0.2303, 0.7475, 0.37], ["H", "2i", 0.2057, 0.2843, 0.5374], ["H", "2i", 0.4043, 0.8024, 0.6973], ["H", "2i", 0.3843, 0.3399, 0.8651], ["H", "2i", 0.4831, 0.1019, 0.9449], ["C", "2i", 0.1036, 0.9796, 0.2413], ["C", "2i", 0.2079, 0.0126, 0.4341], ["C", "2i", 0.264, 0.8763, 0.4788], ["C", "2i", 0.2507, 0.18, 0.5732], ["C", "2i", 0.3621, 0.908, 0.6624], ["C", "2i", 0.3501, 0.2109, 0.7564], ["C", "2i", 0.4052, 0.0751, 0.8006], ["O", "2i", 0.0703, 0.8278, 0.1168], ["O", "2i", 0.0447, 0.1006, 0.1992], ["Cl", "2i", 0.1406, 0.5781, 0.7863], ["Cl", "2i", 0.3583, 0.4147, 0.2276]], "relaxed_in": "r²SCAN+rVV10", "starting_structure": "a measured one from the Crystallography Open Database"}, "ground_state": {"method": "r²SCAN+rVV10", "program": "dft", "energy_above_hull_meV_per_atom": 166, "band_gap_eV": 3.37, "magnetic_order": "none"}, "notes_on_the_results": {"notes": ["Spin–orbit coupling doesn't change the gap in r²SCAN on this structure, and so is taken not to change HSE06's."]}, "run_times": {"this_property": ["HSE06 single point with band energies (34 atoms, 18 k-points, bands at 11 k-points): 29 s on 16 vCPUs (AMD EPYC).", "r²SCAN single point, 2 runs (34 atoms): 8 s (36 k-points) and 9 s (96 k-points) on 16 vCPUs (AMD EPYC).", "r²SCAN single point with band energies, 3 runs (34 atoms, 36 k-points): from 10 s (bands at 30 k-points) to 12 s (bands at 126 k-points) on 16 vCPUs (AMD EPYC), summing to 33 s.", "r²SCAN+SOC single point with band energies (34 atoms, 36 k-points, with a search for the band edges over many further k-points): 22 s on 16 vCPUs (AMD EPYC).", "Together these used 27 vCPU-minutes.", "Of these, the runs added for a study of the band edges with spin–orbit coupling (methods run: r²SCAN, r²SCAN+SOC) used 19 vCPU-minutes.", "A calculation may also rest on runs that weren't added for it."]}}